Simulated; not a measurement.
{"formula": "Y2Ru", "space_group": "I4/mmm", "property": "electric field gradients and quadrupole couplings", "method": {"name": "r²SCAN+rVV10", "program": "dft", "known_error": "In our tests on 74 crystals, 83 quadrupole couplings of various elements lay typically 10% from the measured ones, and within 25% four times in five, though small ones can be far off."}, "notes": ["The gradients are for atoms at rest. Vzz is the tensor's principal value of largest size. A coupling is the size of eQVzz/h, for the isotope's tabulated quadrupole moment Q (Stone, IAEA, INDC(NDS)-0833, 2021)."], "caution": "Some of these results are doubtful; see the notes after them.", "values": {"sites": {"Y": {"Vzz_1e21_V_per_m2": -1.16, "asymmetry": 0.0}, "Ru": {"Vzz_1e21_V_per_m2": 6.3, "asymmetry": 0.0, "Vzz_axis": "along c", "isotope": "101Ru", "quadrupole_coupling_size_MHz": 70.1, "highest_NQR_line_MHz": 21.0}}}, "structure": {"cell": {"a": 3.394, "c": 12.976}, "sites": [["Y", "4e", 0, 0, 0.3737], ["Ru", "2a", 0, 0, 0]], "relaxed_in": "r²SCAN+rVV10", "starting_structure": "a calculated one from the Alexandria database"}, "ground_state": {"method": "r²SCAN+rVV10", "program": "dft", "energy_above_hull_meV_per_atom": 1, "magnetic_order": "none"}, "notes_on_the_results": {"notes": ["By Löwdin's projections, Ru's d orbitals hold 7.51 electrons, and dxy + dx²−y² − (dxz + dyz)/2 − dz² is −0.11, with z along the axis of Vzz. These counts move charge from anions to cations, so they compare only between sites with like neighbours, and to about 0.03 electron. A positive imbalance makes Vzz more positive, but uneven p orbitals, which aren't counted, often outweigh it.", "At Y, a coarser mesh of k-points may change the gradient by up to a quarter, or by 0.04 × 10²¹ V/m² where it is small."]}, "run_times": {"this_property": ["r²SCAN+rVV10 single point with electric field gradients (3 atoms, 13,824 k-points): 15 s on 16 vCPUs (Intel Xeon).", "r²SCAN+rVV10 single point with electric field gradients (3 atoms, 6,561 k-points): 28 s on 4 vCPUs (Intel Xeon).", "r²SCAN+rVV10 single point (3 atoms, 3,087 k-points): 25 s on 4 vCPUs (Intel Xeon).", "Together these used 7.5 vCPU-minutes."]}}